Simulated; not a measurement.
{"formula": "CdSnF6", "space_group": "R-3", "property": "electronic permittivity and Born charges", "method": {"name": "HSE06 perturbation theory, with the ions held, on the structure from r²SCAN", "program": "dft", "known_error": "In our tests of HSE06 on 19 crystals without moments, the electronic permittivity was typically 2% from the measured one, and at worst 35% too low."}, "notes": ["The indices and the reflectance, at normal incidence, hold well below the gap and above the vibrations, and the polarisability is by Clausius and Mossotti's relation. A single permittivity is a mean over directions, and the single index and the reflectance follow from the mean electronic permittivity. The principal indices are listed lowest first, and the birefringence is their spread.", "Tensors have x along a and y in the plane of a and b, and a Born tensor is that of the atom at its site's listed position, with a row for each direction of the field.", "The structure's stability wasn't tested in HSE06.", "The values leave out spin–orbit coupling.", "The remaining notes are on the crystal's structure and ground state.", "The gap of a halide in r²SCAN is typically 25 to 35% too narrow, by our tests."], "values": {"electronic_permittivity": 2.13, "refractive_index": 1.46, "principal_refractive_indices": [1.455, 1.455, 1.471], "birefringence": 0.016, "reflectance_below_the_gap": 0.035, "electronic_polarisability_Å3_per_formula_unit": 7.84, "electronic_permittivity_tensor": [[2.12, 0, 0], [0, 2.12, 0], [0, 0, 2.16]], "born_charges_e": [{"site": "Cd", "mean": 2.48, "tensor": [[2.41, -0.2, 0], [0.2, 2.41, 0], [0, 0, 2.62]]}, {"site": "Sn", "mean": 3.84, "tensor": [[3.8, 0.29, 0], [-0.29, 3.8, 0], [0, 0, 3.92]]}, {"site": "F", "mean": -1.05, "tensor": [[-0.76, 0.04, 0.05], [0.08, -1.31, -0.5], [0.05, -0.49, -1.09]]}]}, "structure": {"cell": {"a": 5.287, "c": 14.849}, "sites": [["Cd", "3a", 0, 0, 0], ["Sn", "3b", 0, 0, 0.5], ["F", "18f", 0.0158, 0.3109, 0.5775]], "relaxed_in": "r²SCAN", "starting_structure": "a calculated one from the Materials Project"}, "ground_state": {"method": "r²SCAN", "program": "dft", "energy_above_hull_meV_per_atom": 0, "magnetic_order": "none"}, "run_times": {"this_property": ["HSE06 single point (8 atoms, 25 k-points): 9 s on 16 vCPUs (AMD EPYC).", "HSE06 DFPT permittivity and Born charges with their ground state (8 atoms, 25 k-points, 72-point k-mesh for the field's response in a reduced basis, 256-point k-mesh for the sum of the electric susceptibility, 3×3×3 k-mesh for the exact exchange in that response): 8.9 min on 32 vCPUs (AMD EPYC).", "Together these used 4.8 vCPU-hours."]}}